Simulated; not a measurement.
{"formula": "Sr2Pt6BSb", "space_group": "R-3m", "property": "orbital make-up of the electronic states", "method": {"name": "r²SCAN, with Löwdin's projections of the states", "program": "our DFT code", "known_error": "In our tests on 61 crystals, our DFT code and VASP agreed within 0.05 eV on a centre and 1 point on a share nine times in ten, but another choice of orbitals often changes a share by 10 to 60% of itself, and typically moves a centre by 0.1 eV, or by 0.3 for an early metal's d and 0.7 for a metal's p."}, "notes": ["Our DFT code projects the states on free atoms' orbitals, made orthogonal by Löwdin's method, and our own script averages over energy, so counts and shares are approximate.", "A shell's centre is the mean energy of the middle 80% of its filled states, over all its element's atoms, and its marks are the means around their 10% and 90% points. Its count includes its share of the bonds, so a formally empty shell has one too.", "Energies are from the Fermi level, and states are counted down to −12 eV, or −17 for B 2p, Sb 5s and Sb 5p. A shell may have gaps between its marks, so its centre is a mean and needn't be a level. Weight in a distant band can pull a mark far out, and the centre too.", "Densities of states are of both spins, and are converged to about 5%, except beside narrow peaks and in dips. Those at the Fermi level are averaged over about 0.1 eV, so beside a steep edge they take in its tail.", "The rest of the states lies in shells that aren't named, such as most elements' outer s, or in no orbital, as between the atoms. Most metals' empty p shells aren't projected on, so their neighbours' counts and shares take in part of that weight.", "The empty d shell of Sr is projected on for the shares, and not for the counts.", "The d shell of Sr is wide enough to take in part of the neighbours' states, so its weight at the Fermi level can be too high.", "These states are calculated without spin–orbit coupling, which would split Pt 5d and Sb 5p."], "values": {"filled_shells": {"Pt 5d": {"electrons_per_atom": 9.1, "centre_eV": -3.35, "lower_mark_eV": -5.7, "upper_mark_eV": -1.6}, "B 2p": {"electrons_per_atom": 2.8, "centre_eV": -5.22, "lower_mark_eV": -7.5, "upper_mark_eV": -1.0}, "Sb 5s": {"electrons_per_atom": 1.5, "centre_eV": -10.94, "lower_mark_eV": -11.9, "upper_mark_eV": -5.4}, "Sb 5p": {"electrons_per_atom": 3.6, "centre_eV": -4.58, "lower_mark_eV": -7.4, "upper_mark_eV": -1.4}}, "states_at_the_fermi_level_per_eV_per_atom": 0.27, "mean_states_per_eV_per_atom_in_ranges_from_the_fermi_level": {"−1.5 to 0 eV": 0.45, "−0.3 to 0 eV": 0.26, "0 to 0.3 eV": 0.39, "0 to 1.5 eV": 0.33}, "shares_at_the_fermi_level_percent": {"Pt 5d": 50, "Sb 5p": 14, "Sr 4d": 12, "B 2p": 3, "Sb 5s": 1, "the rest": 20}, "states_at_the_fermi_level_per_eV_per_atom_of_its_element": {"Sr 4d": 0.16, "Pt 5d": 0.22, "B 2p": 0.087, "Sb 5s": 0.02, "Sb 5p": 0.38}}, "structure": {"cell": {"a": 5.891, "c": 19.315}, "sites": [["Sr", "6c", 0, 0, 0.2189], ["Pt", "18h", 0.1583, 0.8417, 0.6088], ["B", "3a", 0, 0, 0], ["Sb", "3b", 0, 0, 0.5]], "relaxed_in": "r²SCAN", "starting_structure": "a calculated one from the Alexandria database"}, "ground_state": {"method": "r²SCAN", "program": "our DFT code", "energy_above_hull_meV_per_atom": 34, "magnetic_order": "none"}, "notes_on_the_results": {"notes": ["Within 1.5 eV of the Fermi level the density of states, per eV and atom and averaged over about 0.1 eV, is highest (0.98) at −1.45 eV. Within 1.5 eV of the Fermi level it is lowest (0.23) at −0.40 eV."]}, "run_times": {"this_property": ["Our DFT code, r²SCAN single point with density of states, 2 runs (10 atoms, 7×7×7 k-mesh, 13×13×13 k-mesh for the density of states): 19 to 21 s each on 16 vCPUs.", "Of these, the runs added for the analysis of the shells (methods run: r²SCAN) used 5.1 vCPU-minutes.", "Of these, the runs added for the analysis of the Fermi level (methods run: r²SCAN) used 5.6 vCPU-minutes.", "A calculation may also rest on runs that weren't added for it."]}}